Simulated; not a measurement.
{"formula": "Gd2CoAl4Ge2", "space_group": "I4/mmm", "property": "plasma frequency and Fermi velocity", "method": {"name": "r²SCAN", "program": "The DFT code and BoltzTraP2 26.3.1", "known_error": "In our tests on 28 metals, its plasma frequencies missed the measured ones by 13% in the median and were mostly too high, most of all in the magnets Fe and FeSn, at 1.7 and 2.6 times the measured."}, "notes": ["BoltzTraP2 interpolated the bands from 302 irreducible k-points. The sums over the Fermi surface are at 300 K, without spin–orbit coupling, averaged over magnetic domains. The plasma frequency is Drude's, unscreened. All electrons are taken to have one mean free path λ, which isn't calculated. Correlations that make electrons heavier are left out.", "These are the figures of the magnetic order that is given, and can change much with that order.", "The remaining notes are on the crystal's structure and ground state.", "r²SCAN can choose the wrong magnetic order in a metal."], "values": {"plasma_frequency_eV": 2.67, "rms_fermi_velocity_1e5_m_per_s": 4.88, "resistivity_times_mean_free_path_1e-16_ohm_m2": 34.9, "lowest_plasma_frequency_eV": 1.37, "highest_plasma_frequency_eV": 3.12, "resistivity_times_mean_free_path_along_best_axis_1e-16_ohm_m2": 25.3, "resistivity_times_mean_free_path_along_worst_axis_1e-16_ohm_m2": 146}, "structure": {"cell": {"a": 4.133, "c": 19.53}, "sites": [["Gd", "4e", 0, 0, 0.1837], ["Co", "2a", 0, 0, 0], ["Al", "8g", 0, 0.5, 0.065], ["Ge", "4e", 0, 0, 0.3387]], "relaxed_in": "r²SCAN", "starting_structure": "a calculated one from the Materials Project"}, "ground_state": {"method": "r²SCAN", "program": "dft", "energy_above_hull_meV_per_atom": 0, "magnetic_order": "antiferromagnetic"}, "notes_on_the_results": {"notes": ["The plasma frequency is 3.12 eV in the ab plane and 1.37 along c, with a root mean square of 2.67. On their own k-mesh, these sums have 0.21 states per eV and atom at the Fermi level.", "The resistivity times λ is 25.3 × 10⁻¹⁶ Ω m² in the ab plane and 146 along c, with a harmonic mean of 34.9."]}, "run_times": {"this_property": ["r²SCAN single point with band energies, 5 runs (18 atoms, 288 k-points, spin-polarised): from 24 s (bands at 50 k-points) to 81 s (bands at 320 k-points) on 16 vCPUs (AMD EPYC), summing to 4.7 min.", "BoltzTraP2, band interpolation and Boltzmann transport, 3 runs (18 atoms, 12 bands): from 3 s (50 irreducible k-points) to 5 s (302 irreducible k-points) on 4 vCPUs (AMD EPYC), summing to 13 s.", "Together these used 75 vCPU-minutes."]}}